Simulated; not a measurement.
{"molecule": "Si(GeH3)(NMe2)3", "what": "How tris(dimethylamino)(germyl)silane ionises, takes up an electron and breaks into ions, in the gas", "formula": "C6H21GeN3Si", "ligands": {"GeH3": "germyl", "NMe2": "dimethylamido"}, "about": "Each species is calculated as one molecule in vacuum, in its lowest form found. Molecules are chosen to fill series, and some have never been made.", "series": ["The ions of M(GeH3)(NMe2)3, in the gas", "The ions of Si(NMe2)3X, in the gas", "The ions of Si(GeH3)X3, in the gas", "Ions by the loss of GeH3 from M(GeH3)(NMe2)3, in the gas", "Ions by the loss of X from Si(NMe2)3X, in the gas", "Ions by the loss of GeH3 from Si(GeH3)X3, in the gas", "Ions by the loss of NMe2 from M(GeH3)(NMe2)3, in the gas", "Ions by the loss of NMe2 from Si(NMe2)3X, in the gas", "Ions by the loss of X from Si(GeH3)X3, in the gas"], "method": {"program": "PySCF 2.15.1, with density fitting. Our own code converges most of its orbitals, by direct minimisation, moves the atoms, and does some of its sums in a faster order.", "structures": "Relaxed in ωB97X-D3(BJ) and def2-TZVP (def2-SVP on C and H past 12 atoms), with core potentials beyond Kr, and with diffuse s and p functions for an anion. Differences of its forces gave the harmonic vibrations. Hirshfeld's charges and spins rest on spherical, spin-restricted Hartree–Fock atoms in their ground configurations, with fractional fillings.", "search": "A neutral's shapes, conformers and spins were searched with the learned potential OrbMol-v2, and then with DFT. Each ion was relaxed in its likely spins, first in def2-SVP, from the neutral's structure, from forms that the potential proposed and, with up to 8 atoms, from stretched and bent ones. NMe2⁺ also started with a hydrogen moved on to the radical's N, O or S. An ion is given in the lowest form that any start reached, even if its bonds changed. Other isomers weren't searched for, and may lie lower.", "energies": "Differences of single points on those structures, with all electrons and scalar relativity (X2C), in x2c-TZVPPall with diffuse s, p and d functions (on H, x2c-TZVPall with a diffuse s). Each electronic state is the lowest found in ωB97X-D3(BJ), and the other methods start from it. Open shells are unrestricted, and so is a singlet where that was found to lower it. The main method is ωB97M-V, whose VV10 term is added after convergence, and B2GP-PLYP is a double hybrid. Each species has the spin that is lowest in ωB97M-V, unless all three other functionals put another lower. PBE0, and r²SCAN more so, tend to spread a hole or an extra electron too widely, which makes such ions too stable. An anion counts only if it holds its electron, in ωB97M-V and at its own structure, since the energy of one that doesn't depends on the basis.", "shared_terms": "Every method's value includes the same spin–orbit shift, from two-component X2C with Boettger's screening, in a split-valence basis, with 30% exact and 70% non-collinear Slater exchange, whose spin part is scaled where a transition metal's spin would otherwise change. In tests that scaling itself lowered a state by up to 0.14 eV (2% of an ionisation energy), and which states had it isn't recorded. The shift can also miss much of a degenerate level's lowering, which matters most in small radicals of heavy metals. Adiabatic values and thresholds are for 0 K, with the same unscaled zero-point energies. Vertical ones have none. An affinity is positive where the anion lies below the neutral.", "neutrals_whose_search_was_refined_in_PBE0-D3(BJ)_in_dft": ["Si(GeH3)(NMe2)3", "Si(NMe2)3", "GeH3", "NMe2"]}, "checks_against_measurements": ["On 58 measured vertical ionisation energies of main-group molecules (all closed-shell, and mostly halides, hydrides and organics), ωB97M-V is off by a mean of 0.14 eV (1.3%), which passes the limit of 3% that was set beforehand, as do its trends. It had no case like this one, so this counts as unchecked.", "On 34 measured adiabatic ionisation energies of main-group molecules (mostly small hydrides, halides and alkyls, and none of Ga, In, Sn or Zn), ωB97M-V is off by a mean of 0.16 eV (1.6%), which passes the limit of 3% that was set beforehand, as do its trends. It had no case like this one, so this counts as unchecked.", "On 16 measured thresholds of dissociative ionisation (of halomethanes, three hydrides and three carbonyls), ωB97M-V is off by a mean of 0.25 eV (2.1%), which passes the limit of 3% that was set beforehand, as do its trends. It had no case like this one, so this counts as unchecked.", "Vertical affinities and the other thresholds have no check of their own."], "check_of_the_search": "120 of these molecules, of up to 25 atoms, were drawn at random and calculated again from other starts, with twice the search. Of 63 main-group ones, 59 kept their ionisation energies and adiabatic affinity within 0.05 eV (about 0.5% of an ionisation energy), and in 1 a value changed by over 0.2 eV or only one search found the ion. Of 57 with a transition metal, 54 kept their ionisation energies and adiabatic affinity within 0.05 eV (about 0.5% of an ionisation energy), and in none a value changed by over 0.2 eV or only one search found the ion.", "check_in_a_second_code": "Psi4 1.11 repeated ωB97M-V's single points for 56 small molecules drawn at random, from its own first guess and with no search for the electronic state. Of 99 adiabatic ionisation energies and affinities, 88 agree within 0.02 eV (about 0.2% of an ionisation energy, or 1% of an affinity), and 9 differ by over 0.1 eV. In 8 of those Psi4's total energies are the higher, as they would be if it stopped in a higher state. The median difference is 0.3 meV. ", "ionisation": {"vertical_ionisation_energy": {"eV": {"ωB97M-V": 7.82, "PBE0-D3(BJ)": 7.38, "r²SCAN-D4": 7.1, "B2GP-PLYP-D3(BJ)": 7.55}, "agreement": "They agree on its sign, and span 0.72 eV (9% of ωB97M-V's).", "of_which_eV": {"spin–orbit": 0.0}}, "adiabatic_ionisation_energy": {"eV": {"ωB97M-V": 7.42, "PBE0-D3(BJ)": 7.18, "r²SCAN-D4": 6.98, "B2GP-PLYP-D3(BJ)": 7.29}, "agreement": "They agree on its sign, and span 0.44 eV (6% of ωB97M-V's).", "of_which_eV": {"zero-point": 0.03, "spin–orbit": 0.0}}, "the_ion's_relaxation_from_the_neutral's_structure_in_ωB97M-V_eV": -0.42, "the_orbital_that_is_emptied_in_ωB97M-V": {"percent_on": {"N 2p": 62, "H 1s": 16, "Ge 4p": 11}, "rms_radius_Å": 2.4, "without_that_electron_it_is_a": "doublet"}}, "attachment": {"notes": ["At the neutral's structure, Si(GeH3)(NMe2)3⁻ isn't bound in these calculations, so no vertical affinity is given.", "No form of Si(GeH3)(NMe2)3⁻ was found that holds its electron and lies less than 1 eV above Si(GeH3)(NMe2)3, in ωB97X-D3(BJ) and without zero-point energy."]}, "breaking": {"a_threshold_is": "The least energy that an electron has to bring, for two parts at rest in their lowest forms. An ion can appear later than that, since no barrier or rate of breaking is calculated, and attachment happens only at the molecule's resonances, which aren't calculated either. A negative threshold means that the step gives out energy. To break a bond into neutrals or an ion pair, an electron usually has to excite the molecule first, which can take several eV more than the energy given. Only the breaks that are listed were calculated, and another, such as one within a ligand or the loss of H2 or HX, may need less.", "breaks": [{"parts": [{"species": "Si(NMe2)3", "name": "tris(dimethylamido)silicon", "spins": {"Si(NMe2)3": "doublet", "Si(NMe2)3⁺": "singlet", "Si(NMe2)3⁻": "singlet"}, "in_ωB97M-V_eV": {"adiabatic ionisation energy": 4.78, "adiabatic electron affinity": 1.13}}, {"species": "GeH3", "name": "germyl radical", "spins": {"GeH3": "doublet", "GeH3⁺": "singlet", "GeH3⁻": "singlet"}, "in_ωB97M-V_eV": {"adiabatic ionisation energy": 7.9, "adiabatic electron affinity": 1.63}}], "thresholds": [{"bond dissociation energy at 0 K": "Si(GeH3)(NMe2)3 → Si(NMe2)3 + GeH3", "eV": {"ωB97M-V": 3.25, "PBE0-D3(BJ)": 3.13, "r²SCAN-D4": 2.97, "B2GP-PLYP-D3(BJ)": 3.27}, "agreement": "They agree on its sign, and span 0.30 eV (9% of ωB97M-V's).", "of_which_eV": {"zero-point": -0.12, "spin–orbit": 0.0}}, {"dissociative ionisation": "e⁻ + Si(GeH3)(NMe2)3 → Si(NMe2)3⁺ + GeH3 + 2 e⁻", "eV": {"ωB97M-V": 8.03, "PBE0-D3(BJ)": 8.11, "r²SCAN-D4": 7.98, "B2GP-PLYP-D3(BJ)": 8.07}, "agreement": "They agree on its sign, and span 0.13 eV (2% of ωB97M-V's).", "of_which_eV": {"zero-point": 0.01, "spin–orbit": 0.0}, "dissociation_energy_of_Si(GeH3)(NMe2)3⁺_into_these_in_ωB97M-V_eV": 0.61}, {"dissociative ionisation": "e⁻ + Si(GeH3)(NMe2)3 → Si(NMe2)3 + GeH3⁺ + 2 e⁻", "eV": {"ωB97M-V": 11.15, "PBE0-D3(BJ)": 11.14, "r²SCAN-D4": 11.12, "B2GP-PLYP-D3(BJ)": 11.17}, "agreement": "They agree on its sign, and span 0.05 eV (0% of ωB97M-V's).", "of_which_eV": {"zero-point": -0.09, "spin–orbit": 0.0}, "dissociation_energy_of_Si(GeH3)(NMe2)3⁺_into_these_in_ωB97M-V_eV": 3.73}, {"dissociative attachment": "e⁻ + Si(GeH3)(NMe2)3 → Si(NMe2)3⁻ + GeH3", "eV": {"ωB97M-V": 2.13, "PBE0-D3(BJ)": 2.23, "r²SCAN-D4": 2.1, "B2GP-PLYP-D3(BJ)": 2.34}, "agreement": "They agree on its sign, and span 0.24 eV (11% of ωB97M-V's).", "of_which_eV": {"zero-point": -0.21, "spin–orbit": 0.0}}, {"dissociative attachment": "e⁻ + Si(GeH3)(NMe2)3 → Si(NMe2)3 + GeH3⁻", "eV": {"ωB97M-V": 1.62, "PBE0-D3(BJ)": 1.55, "r²SCAN-D4": 1.39, "B2GP-PLYP-D3(BJ)": 1.74}, "agreement": "They agree on its sign, and span 0.35 eV (22% of ωB97M-V's).", "of_which_eV": {"zero-point": -0.18, "spin–orbit": 0.0}}, {"ion pair": "e⁻ + Si(GeH3)(NMe2)3 → Si(NMe2)3⁺ + GeH3⁻ + e⁻", "eV": {"ωB97M-V": 6.4, "PBE0-D3(BJ)": 6.54, "r²SCAN-D4": 6.41, "B2GP-PLYP-D3(BJ)": 6.54}, "agreement": "They agree on its sign, and span 0.14 eV (2% of ωB97M-V's).", "of_which_eV": {"zero-point": -0.05, "spin–orbit": 0.0}}]}, {"parts": [{"species": "Si(GeH3)(NMe2)2", "name": "bis(dimethylamido)(germyl)silicon", "spins": {"Si(GeH3)(NMe2)2": "doublet", "Si(GeH3)(NMe2)2⁺": "singlet", "Si(GeH3)(NMe2)2⁻": "singlet"}, "in_ωB97M-V_eV": {"adiabatic ionisation energy": 5.22, "adiabatic electron affinity": 1.45}}, {"species": "NMe2", "name": "dimethylaminyl radical", "spins": {"NMe2": "doublet", "NMe2⁺": "singlet", "NMe2⁻": "singlet"}, "in_ωB97M-V_eV": {"adiabatic ionisation energy, to NMe2⁺ (rearranged)": 5.76, "adiabatic electron affinity": 0.47}, "notes": ["NMe2⁺ has 1 stretched or broken C–H bond (1.97 Å) and 1 new N–H contact at a bonding distance (1.02 Å).", "In the search's def2-SVP, the lowest form with the neutral's bonds is a triplet 3.2 eV higher, which may not be a minimum."]}], "thresholds": [{"bond dissociation energy at 0 K": "Si(GeH3)(NMe2)3 → Si(GeH3)(NMe2)2 + NMe2", "eV": {"ωB97M-V": 4.05, "PBE0-D3(BJ)": 3.76, "r²SCAN-D4": 3.59, "B2GP-PLYP-D3(BJ)": 3.99}, "agreement": "They agree on its sign, and span 0.46 eV (11% of ωB97M-V's).", "of_which_eV": {"zero-point": -0.16, "spin–orbit": 0.0}}, {"dissociative ionisation": "e⁻ + Si(GeH3)(NMe2)3 → Si(GeH3)(NMe2)2⁺ + NMe2 + 2 e⁻", "eV": {"ωB97M-V": 9.27, "PBE0-D3(BJ)": 9.15, "r²SCAN-D4": 9.02, "B2GP-PLYP-D3(BJ)": 9.21}, "agreement": "They agree on its sign, and span 0.25 eV (3% of ωB97M-V's).", "of_which_eV": {"zero-point": -0.07, "spin–orbit": 0.0}, "dissociation_energy_of_Si(GeH3)(NMe2)3⁺_into_these_in_ωB97M-V_eV": 1.85}, {"dissociative ionisation": "e⁻ + Si(GeH3)(NMe2)3 → Si(GeH3)(NMe2)2 + NMe2⁺ (rearranged) + 2 e⁻", "eV": {"ωB97M-V": 9.81, "PBE0-D3(BJ)": 9.65, "r²SCAN-D4": 9.58, "B2GP-PLYP-D3(BJ)": 9.72}, "agreement": "They agree on its sign, and span 0.23 eV (2% of ωB97M-V's).", "of_which_eV": {"zero-point": -0.01, "spin–orbit": 0.0}, "dissociation_energy_of_Si(GeH3)(NMe2)3⁺_into_these_in_ωB97M-V_eV": 2.39}, {"dissociative attachment": "e⁻ + Si(GeH3)(NMe2)3 → Si(GeH3)(NMe2)2⁻ + NMe2", "eV": {"ωB97M-V": 2.6, "PBE0-D3(BJ)": 2.51, "r²SCAN-D4": 2.38, "B2GP-PLYP-D3(BJ)": 2.72}, "agreement": "They agree on its sign, and span 0.34 eV (13% of ωB97M-V's).", "of_which_eV": {"zero-point": -0.26, "spin–orbit": 0.0}}, {"dissociative attachment": "e⁻ + Si(GeH3)(NMe2)3 → Si(GeH3)(NMe2)2 + NMe2⁻", "eV": {"ωB97M-V": 3.58, "PBE0-D3(BJ)": 3.36, "r²SCAN-D4": 3.19, "B2GP-PLYP-D3(BJ)": 3.52}, "agreement": "They agree on its sign, and span 0.39 eV (11% of ωB97M-V's).", "of_which_eV": {"zero-point": -0.24, "spin–orbit": 0.0}}, {"ion pair": "e⁻ + Si(GeH3)(NMe2)3 → Si(GeH3)(NMe2)2⁻ + NMe2⁺ (rearranged) + e⁻", "eV": {"ωB97M-V": 8.35, "PBE0-D3(BJ)": 8.4, "r²SCAN-D4": 8.37, "B2GP-PLYP-D3(BJ)": 8.45}, "agreement": "They agree on its sign, and span 0.10 eV (1% of ωB97M-V's).", "of_which_eV": {"zero-point": -0.11, "spin–orbit": 0.0}}]}], "notes": ["In ωB97M-V the lowest dissociative ionisation here is e⁻ + Si(GeH3)(NMe2)3 → Si(NMe2)3⁺ + GeH3 + 2 e⁻, at 8.03 eV. It's the lowest in the other methods too.", "In ωB97M-V the lowest dissociative attachment here is e⁻ + Si(GeH3)(NMe2)3 → Si(NMe2)3 + GeH3⁻, at 1.62 eV. It's the lowest in the other methods too."]}, "structures": [{"species": "Si(GeH3)(NMe2)3", "spin": "singlet", "in_ωB97X-D3(BJ)": {"parts": [{"part": "Si", "count": 1, "Hirshfeld_charge_e": 0.36}, {"part": "GeH3", "count": 1, "distances_Å": {"Si–Ge": 2.376}, "Hirshfeld_charge_e": -0.09}, {"part": "NMe2", "count": 3, "distances_Å": {"Si–N": 1.718}, "Hirshfeld_charge_e": -0.09}], "angles_degrees": {"Ge–Si–N": [108], "N–Si–N": [111]}, "zero_point_energy_eV": 7.459, "atoms_Å": "Si 0.000 0.000 0.000; Ge 0.475 -1.990 -1.209; H -0.244 -3.219 -0.614; H 0.036 -1.894 -2.685; H 1.981 -2.322 -1.217; C 1.509 1.185 2.025; N 0.933 -0.007 1.442; C 0.941 -1.163 2.315; H 2.561 1.016 2.321; H 0.961 1.517 2.931; H 1.488 2.009 1.298; H 0.332 -1.004 3.228; H 0.528 -2.041 1.794; H 1.968 -1.414 2.637; C -2.666 -0.216 -0.664; N -1.678 0.021 0.367; C -2.217 0.558 1.598; H -2.194 -0.662 -1.553; H -3.167 0.717 -0.989; H -3.450 -0.913 -0.314; H -1.414 0.689 2.337; H -2.973 -0.124 2.032; H -2.706 1.541 1.449; C -0.321 2.586 -0.994; N 0.420 1.343 -0.985; C 1.714 1.414 -1.631; H 0.213 3.397 -0.459; H -0.499 2.935 -2.029; H -1.297 2.447 -0.509; H 2.398 2.123 -1.125; H 2.202 0.427 -1.625; H 1.618 1.736 -2.685"}}, {"species": "Si(GeH3)(NMe2)3⁺", "spin": "doublet", "⟨S²⟩_in_ωB97M-V": 0.76, "starts_relaxed": {"by the learned potential": 32, "by DFT": 3}, "in_ωB97X-D3(BJ)": {"parts": [{"part": "Si", "count": 1, "Hirshfeld_charge_e": 0.43, "Hirshfeld_spin": 0.1}, {"part": "GeH3", "count": 1, "distances_Å": {"Si–Ge": 2.524}, "Hirshfeld_charge_e": 0.22, "Hirshfeld_spin": 0.4}, {"part": "NMe2", "count": 3, "distances_Å": {"Si–N": 1.686}, "Hirshfeld_charge_e": 0.12, "Hirshfeld_spin": 0.16}], "angles_degrees": {"Ge–Si–N": [101, 102], "N–Si–N": [116]}, "zero_point_energy_eV": 7.49, "atoms_Å": "Si 0.000 0.000 0.000; Ge 1.353 -1.637 -1.365; H 0.806 -3.016 -0.993; H 1.093 -1.253 -2.823; H 2.802 -1.419 -0.928; C 1.138 -1.284 2.129; N 0.825 -0.020 1.471; C 1.480 1.147 2.052; H 0.839 -1.244 3.189; H 2.219 -1.502 2.083; H 0.595 -2.115 1.655; H 2.578 1.077 1.963; H 1.140 2.065 1.555; H 1.228 1.218 3.123; C -2.131 -1.166 -1.259; N -1.521 -0.728 -0.006; C -2.210 -1.184 1.197; H -1.575 -0.768 -2.121; H -3.168 -0.799 -1.324; H -2.148 -2.267 -1.331; H -1.739 -0.758 2.092; H -2.194 -2.285 1.274; H -3.262 -0.857 1.167; C 1.466 1.877 -1.345; N 0.152 1.408 -0.916; C -0.972 2.101 -1.536; H 1.603 1.742 -2.432; H 1.582 2.948 -1.112; H 2.264 1.328 -0.823; H -0.987 1.942 -2.628; H -1.921 1.747 -1.112; H -0.889 3.184 -1.349"}}], "run_times": ["ωB97X-D3(BJ) relaxations of a neutral species, with its vibrations, and its single points in four functionals and with spin–orbit coupling, and its ions at that structure, its Hartree–Fock orbitals and its dipole in small fields, in PySCF, 2 runs (28 to 32 atoms): 2,787 to 3,698 s each on 16 vCPUs (AMD EPYC).", "search over the ions' shapes, conformers and spins, with the learned potential OrbMol-v2, 5 runs (4 to 32 atoms): 16 to 351 s each on 4 vCPUs (AMD EPYC).", "ωB97X-D3(BJ) relaxations of a cation, with its vibrations, and its single points in four functionals and with spin–orbit coupling, in PySCF, 2 runs (28 to 32 atoms): 1,251 to 3,329 s each on 16 vCPUs (AMD EPYC).", "ωB97X-D3(BJ) relaxations of an anion, in PySCF (32 atoms): 1,233 s on 16 vCPUs (AMD EPYC).", "ωB97X-D3(BJ) relaxations of an anion, with its vibrations, and its single points in four functionals and with spin–orbit coupling, in PySCF (28 atoms): 1,355 s on 16 vCPUs (AMD EPYC).", "ωB97X-D3(BJ) relaxations of a neutral species, with its vibrations, and its single points in four functionals and with spin–orbit coupling, and its ions at that structure, its Hartree–Fock orbitals and its dipole in small fields, in PySCF, 2 runs (4 to 9 atoms): 92 to 333 s each on 4 vCPUs (AMD EPYC).", "ωB97X-D3(BJ) relaxations of a cation, with its vibrations, and its single points in four functionals and with spin–orbit coupling, in PySCF, 2 runs (4 to 9 atoms): 41 to 185 s each on 4 vCPUs (AMD EPYC, Intel Xeon).", "ωB97X-D3(BJ) relaxations of an anion, with its vibrations, and its single points in four functionals and with spin–orbit coupling, in PySCF, 2 runs (4 to 9 atoms): 52 to 236 s each on 4 vCPUs (AMD EPYC).", "search over shapes, conformers and spins, with the learned potential OrbMol-v2 (23 atoms): 98 s on 4 vCPUs (AMD EPYC).", "ωB97X-D3(BJ) relaxations of a neutral species, with its vibrations, and its single points in four functionals and with spin–orbit coupling, and its ions at that structure, its Hartree–Fock orbitals and its dipole in small fields, in PySCF (23 atoms): 2,505 s on 8 vCPUs (AMD EPYC).", "ωB97X-D3(BJ) relaxations of a cation, with its vibrations, and its single points in four functionals and with spin–orbit coupling, in PySCF (23 atoms): 1,165 s on 8 vCPUs (AMD EPYC).", "ωB97X-D3(BJ) relaxations of an anion, with its vibrations, and its single points in four functionals and with spin–orbit coupling, in PySCF (23 atoms): 1,810 s on 8 vCPUs (AMD EPYC)."]}